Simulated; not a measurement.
{"formula": "CuScO2", "space_group": "P6_3/mmc", "property": "point defect", "of": {"defect": "O vacancy"}, "method": {"name": "HSE06 supercell at one k-point, with the atoms held where r²SCAN left them after a search in PBEsol, and corrected for its size", "program": "VASP 6.6.1, with our DFT code for the band gap and the permittivities, and pydefect 0.10.1 for the correction", "known_error": "Seven anion vacancies' levels were 0.5 eV from measured ones on average."}, "notes": ["Charges from +2 to −4 were calculated, in a supercell of 72 atoms whose images lie 9.6 Å apart. There, at one mean-value k-point, away from Γ, VASP relaxed 17 defect structures with PBEsol, and then, with r²SCAN, the best at each charge that the defect held. A relaxation stops, often at its first step in the second functional, once it is predicted to gain under 4 meV more in the first or 8 meV in the second, and that gain is counted. One that runs out of steps may have up to 50 meV left. The size correction (after Kumagai and Oba) uses a static permittivity of 8.0 to 14.7 by axis.", "A charge more negative than −2 would be unusual for this defect, and isn't counted.", "The remaining notes are on the crystal's structure and ground state.", "r²SCAN binds monovalent Cu in oxides too weakly against divalent Cu and the metal, by about 0.1 eV for each Cu atom in our test against measurement. So it makes Cu₂O unstable against CuO and Cu, though the real one is stable.", "r²SCAN puts Cu's and Ag's filled d levels too high, so such a compound's gap is typically 0.8 to 1.5 eV too narrow, and can close."], "caution": "Some of these results are doubtful; see the notes after them.", "structure": {"cell": {"a": 3.216, "c": 11.351}, "sites": [["Cu", "2c", "1/3", "2/3", 0.25], ["Sc", "2a", 0, 0, 0], ["O", "4f", "1/3", "2/3", 0.0895]], "relaxed_in": "r²SCAN", "starting_structure": "a measured one from the Crystallography Open Database"}, "values": {"host_band_gap_eV": 3.67, "stable_charges": [2, 1, 0], "further_charges_may_be_stable": true, "transition_levels": [{"charges": "+2/+1", "above_valence_band_eV": 0.57, "below_conduction_band_eV": 3.1}, {"charges": "+1/0", "above_valence_band_eV": 1.09, "below_conduction_band_eV": 2.58}]}, "ground_state": {"method": "r²SCAN", "program": "our DFT code", "energy_above_hull_meV_per_atom": 12, "magnetic_order": "none"}, "notes_on_the_results": {"notes": ["VASP then ran HSE06 on seven of the defect's structures and on the perfect cell, with the atoms held. Those are the states that were stable in r²SCAN or might become so, and the hybrid hasn't tested any other charge. The valence-band top is the perfect cell's highest level, moved by r²SCAN's step from its k-point to the true top, and the gap of 3.7 eV is HSE06's by our DFT code.", "The study in r²SCAN has these doubts. At a charge of −2, but for the move of the conduction-band bottom to HSE06's, electrons are bound hardly more deeply than in the perfect crystal, if at all, and may lie on the host. So that charge isn't counted. At a charge of −4, but for the move of the conduction-band bottom to HSE06's, electrons are bound hardly more deeply than in the perfect crystal, if at all, and may lie on the host. So that charge isn't counted. Whether a charge more negative than 0 is stable isn't known, since that turns on an energy that this method can't give. The hybrid ran only on its structures, so a level beside a charge of −2 and −4 isn't settled here either.", "As the Fermi level rises through the gap, the defect's charge seems to go from +2 to +1, then 0, then −4. (+2/+1) lies 0.57 eV above the valence-band top and 3.10 eV below the conduction-band bottom. (+1/0) lies 1.09 eV above the valence-band top and 2.58 eV below the conduction-band bottom. (0/−4) isn't settled, and came out 3.16 eV above the valence-band top and 0.51 eV below the conduction-band bottom. It takes more than one electron at once (negative U), and there the charge −1 lies 0.33 eV higher, −2 lies 0.09 eV higher and −3 lies 0.11 eV higher.", "Counting from the valence-band top, the study from r²SCAN's energies, in the same gap, has (+2/+1) at 0.70 eV; (+1/0) at 1.15 eV; (0/−2) at 2.85 eV; (−2/−4) at 2.94 eV. Not all of that study's levels are settled.", "At a charge of +2, its nearest Cu (at first 1.82 Å away) moves about 0.4 Å outwards, and its 3 nearest Sc (at first 2.12 Å away) move about 0.25 Å outwards. At a charge of +1, with one unpaired electron and 52% of the atoms' spin on three Cu and two Sc, its nearest Cu (at first 1.82 Å away) moves about 0.1 Å inwards, and its 3 nearest Sc (at first 2.12 Å away) move about 0.1 Å outwards. At a charge of 0, its nearest Cu (at first 1.82 Å away) moves about 0.3 Å inwards, and its 3 nearest Sc (at first 2.12 Å away) move by under 0.05 Å on average. At a charge of −4, its nearest Cu (at first 1.82 Å away) moves about 0.3 Å inwards, and its 3 nearest Sc (at first 2.12 Å away) move about 0.05 Å inwards.", "At a charge of −4 the defect has more electrons than its kind usually holds. The extra electrons may be trapped on the host's atoms beside it, and no run shows whether they would be lower if trapped far away.", "HSE06 often makes so wide a gap too narrow, by a few tenths of an eV or, in the widest, by over 2 eV, so levels may lie further from one edge or both than is given, and one just inside the true gap may be missed."]}, "run_times": {"this_property": ["Our DFT code, r²SCAN single point (8 atoms, 98 k-points): 5 s on 4 vCPUs (AMD EPYC).", "Our DFT code, HSE06 single point with band energies (8 atoms, 98 k-points, bands at 4 k-points): 30 s on 16 vCPUs (AMD EPYC).", "Our DFT code, r²SCAN single point with band energies (8 atoms, 243 k-points, bands at 4 k-points): 5 s on 4 vCPUs (AMD EPYC).", "Our DFT code, r²SCAN DFPT Γ-point phonons, permittivity and Born charges with their ground state (8 atoms, 243 k-points, further k-points of its own for the field's response): 18 s on 16 vCPUs (AMD EPYC).", "pydefect, finite-size charge corrections, 26 runs: 2 to 4 s each on 4 vCPUs, summing to 73 s.", "Its runs, timed or not, include those on the perfect crystal, and the semilocal search for the defect's structures."]}}